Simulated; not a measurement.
{"formula": "Sr3IrO6", "space_group": "R-3", "property": "magnetocrystalline anisotropy and orbital moments", "method": {"name": "r²SCAN with spin–orbit coupling, in the projected form, by second variation, without the spins' canting", "program": "dft", "known_error": "Our tests hardly cover such a crystal, and so don't give its error. r²SCAN has no unique form for spins that can tilt. On 60 random magnets with small cells, in the DFT code but with older PAW data and coarser k-meshes, the spin–orbit part in its multicollinear form, which we trust less, differed from the projected form's by a median of 21%, and had the other sign for 6."}, "notes": ["These values belong to the calculated collinear order, which may well not be the real one, and another order would have others.", "With so heavy an element, second variation can be a third off a self-consistent result.", "With 4d and 5d ions we have set three insulators against measurements, whose sizes are uncertain by a factor of two or three. For SrRu₂O₆ and NaOsO₃ r²SCAN gave the measured easy axis, but a smaller size, by up to about five times, or fifteen with canting left out. For (NH₄)₂ReF₆, with rubidium standing in for its ammonium, it gave about twice the size that a powder's susceptibility suggests, and the other sign.", "The anisotropy is for 0 K, and includes the dipolar energy. We haven't tested the orbital moments against measurements.", "The remaining notes are on the crystal's structure and ground state.", "With spin–orbit coupling a gap in r²SCAN is usually too narrow, so it needn't be nearer the real one than the gap without.", "The magnetic orders were compared without spin–orbit coupling, which is strong on Ir, and can change which is lowest.", "r²SCAN can choose the wrong magnetic order, or give one to a crystal that really has none."], "caution": "The crystal's structure or ground state is in some doubt; see the notes after the results.", "values": {"anisotropy_constant_MJ_per_m3": 6.04, "anisotropy_energy_meV_per_magnetic_atom": 6.0, "easy_axis": "c", "direction_is_clear_of_the_known_error": null, "orbital_moments_μB": {"spins along c": {"Ir1": -0.027, "Ir2": -0.042, "O1": 0.012, "O2": 0.013}, "spins along a": {"Ir1": -0.028, "Ir2": -0.022, "O1": 0.013, "O2": 0.012}}}, "structure": {"cell": {"a": 9.841, "c": 11.389}, "sites": [["Sr", "18f", 0.0409, 0.27, 0.2039], ["Ir", "3a", 0, 0, 0], ["Ir", "3b", 0, 0, 0.5], ["O", "18f", 0.0261, 0.1724, 0.9014], ["O", "18f", 0.0255, 0.1768, 0.4059]], "relaxed_in": "r²SCAN", "starting_structure": "a calculated one from the Alexandria database"}, "ground_state": {"method": "r²SCAN", "program": "dft", "energy_above_hull_meV_per_atom": 38, "magnetic_order": "ferrimagnetic", "kind_of_order_is_decided_in_this_method": false}, "notes_on_the_results": {"notes": ["In the calculated order, spins are opposed in all of the Ir1–Ir2 pairs at 5.69 Å and in all at 5.99 Å. An element's sites are numbered as they come in the structure. The real crystal's pattern can be another.", "These values may be far off, even in sign, since it is an insulator whose Ir has a d orbital of the minority spin that is 51% full.", "Spin–orbit coupling is added to the collinear state by second variation. In r²SCAN the spin moments within atomic spheres are Ir1 1.19, Ir2 −1.22, O1 0.17, O2 −0.16 μB. Without spin–orbit coupling, and on a rough k-mesh, the gap is about 0.9 eV.", "The easy axis comes out as c. Spins at right angles to it, along a, cost 6.00 meV per magnetic atom more, so K = 6.04 MJ/m³.", "In meV per magnetic atom, the energy along a less that along c is made of +6.01 from spin–orbit coupling in second variation and +0.00 from the dipolar fields between the atoms (without a sample's shape). Half the change in each element's spin–orbit energy is Sr +0.16, Ir +5.76, O +0.01. That splits what two elements cause together equally between them, and would add up to the first part if second order were exact.", "Orbital moments are means over a site's atoms, projected on orthogonalised (Löwdin) atomic orbitals, in second variation, and positive where parallel to the atom's spin.", "The dipolar part is summed over the spin density of the run without spin–orbit coupling. It leaves out each atom's field on itself, taking an atom to be all the points that lie nearest to it.", "In its projected form, r²SCAN sees the spin density only along the direction that is being tested, so a tilt of the spins away from that direction has no exchange field. Symmetry lets the spins cant when they lie along some of these directions. The projected form leaves out the energy of that canting, which can exceed the whole anisotropy, and reverse its sign. Second variation in the multicollinear form, which includes canting but can also give an ion a false anisotropy, above all one of spin ½, would make the whole energy along a less that along c +6.78 meV per magnetic atom, in place of +6.00.", "The finest k-mesh has 432 points, with a smearing of 0.05 eV. The directions are compared by their free energies at that smearing. The PAW data and the cutoff, of 627 eV, are the defaults of the DFT code.", "The remaining notes are on the crystal's structure and ground state.", "The crystal lies 38 meV per atom above another structure of this formula, one built by analogy with a form of Sr₃WO₆, in space group P1.", "Its opposed Ir moments are equal, as in an antiferromagnet, and it counts as ferrimagnetic only because no symmetry relates their sites.", "Without a U, the gap in r²SCAN of a compound with moments on an open d shell can be several times too narrow."]}, "run_times": {"this_property": ["r²SCAN single point (20 atoms, 54 k-points, spin-polarised): 70 s on 4 vCPUs (Intel Xeon).", "NumPy and SciPy, dipolar sum over the spin density: 47 s on 4 vCPUs (Intel Xeon).", "r²SCAN single point with force-theorem magnetic anisotropy, continued from the converged state, 2 runs (20 atoms, 54 k-points, 432-point k-mesh for the non-self-consistent bands, spin-polarised): 12 min each on 4 vCPUs (Intel Xeon).", "Together these used 1.8 vCPU-hours."]}}